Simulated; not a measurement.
{"formula": "MgMnSi", "space_group": "P4/nmm", "property": "magnetic ground state among collinear orders", "method": {"name": "r²SCAN", "program": "dft", "known_error": "On metals of V to Ni other than oxides and halides in our tests, it told rightly whether a magnet has a net moment or is an antiferromagnet in 82 of 96, made strong magnets' net moments 14% too large on average, and gave moments to 13 of 22 that have no magnetic order. Its competing phases and elements may have used any of our builds. Put on one zero, their energies agreed within 0.13 meV per atom in nine of ten, but about one magnetic run in fifty ended in another state."}, "notes": ["The moments are spins alone, and a site's is that within a sphere whose radius is about 0.4 of its atom's shortest bond.", "Plain r²SCAN's moments in the antiferromagnetic metals that we tested were about right where the measured ones are large, but 1 to 2 μB too high where those are about 2 μB or less. Plain r²SCAN also gives moments, small or large, to many metals that have no magnetic order.", "r²SCAN's large moments on Mn made several metals' volumes over 5% too large in our tests."], "caution": "Some of these results are doubtful; see the notes after them.", "values": {"magnetic_order": "antiferromagnetic", "kind_of_order_is_decided_in_this_method": true, "net_moment_μB_per_formula_unit": 0.0, "site_moments_μB": {"Mn": [3.3, -3.3]}, "list_of_orders": [{"order": "the ground state's order (spins opposed in all of the Mn–Mn pairs at 2.79 Å, none at 3.95 Å and none at 6.42 Å)", "energy_meV_per_magnetic_atom": -91}, {"order": "spins opposed in all of the Mn–Mn pairs at 2.79 Å, none at 3.95 Å and all at 6.42 Å", "energy_meV_per_magnetic_atom": -76}, {"order": "spins opposed in half of the Mn–Mn pairs at 2.79 Å, half at 3.95 Å and none at 6.42 Å", "energy_meV_per_magnetic_atom": -37}, {"order": "parallel spins", "energy_meV_per_magnetic_atom": 0}]}, "structure": {"origin_choice": 2, "cell": {"a": 3.949, "c": 6.424}, "sites": [["Mg", "2c", 0.25, 0.25, 0.3377], ["Mn", "2a", 0.75, 0.25, 0], ["Si", "2c", 0.25, 0.25, 0.7645]], "relaxed_in": "r²SCAN", "starting_structure": "a calculated one from the Alexandria database"}, "ground_state": {"method": "r²SCAN", "program": "dft", "energy_above_hull_meV_per_atom": 33}, "notes_on_the_results": {"notes": ["By their coarse meshes of k-points, the list's energies can be several meV off.", "Spins are opposed in all of the Mn–Mn pairs at 2.79 Å and in none at 3.95 Å. The spins form alternating (100) layers, 2.0 Å apart.", "This is the lowest state found from 22 collinear starts. The list's distances and energies, per Mn, are from rougher runs with fewer k-points, on one structure close to the final one. With the two compared states relaxed and with the full k-points, this state lies 76 meV per Mn below parallel spins. The list leaves out further states, from +6.0 up."]}}